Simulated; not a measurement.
{"formula": "MoRhPdPt", "space_group": "P4mm", "property": "Bader charges", "method": {"name": "r²SCAN, with Bader's analysis of the density", "program": "our DFT code", "known_error": "In our tests on over 100 crystals, our DFT code's and VASP's mean charges of an element differed by 0.01 e in the median, and by about 0.3 e at most, in perchlorates, where our DFT code's match a calculation with all the electrons."}, "notes": ["A Bader charge is not an oxidation state: in a salt it's usually smaller, and in an alloy it also counts how the atoms share the space.", "Our own script averages the atoms' charges, and gives any maximum of the density on a bond between two like atoms of a non-metal or metalloid to those atoms.", "Electrons between the atoms, as in an electride, count as an atom's unless the density has a maximum there.", "The values leave out spin–orbit coupling."], "values": {"mean_charges_e": {"Mo": 0.9, "Rh": -0.35, "Pd": -0.05, "Pt": -0.5}, "mean_basin_volumes_Å3": {"Mo": 12.5, "Rh": 15.0, "Pd": 15.0, "Pt": 16.8}}, "structure": {"cell": {"a": 2.752, "c": 7.823}, "sites": [["Mo", "1a", 0, 0, 0], ["Rh", "1b", 0.5, 0.5, 0.2293], ["Pd", "1a", 0, 0, 0.4875], ["Pt", "1b", 0.5, 0.5, 0.752]], "relaxed_in": "r²SCAN", "starting_structure": "a calculated one from the Alexandria database"}, "ground_state": {"method": "r²SCAN", "program": "our DFT code", "energy_above_hull_meV_per_atom": 50, "magnetic_order": "none"}, "run_times": {"this_property": ["Our DFT code, r²SCAN single point with Bader charges (4 atoms, 3,468 k-points): 30 s on 4 vCPUs (AMD EPYC)."]}}